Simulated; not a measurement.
{"material": "amorphous Y₀.₆Dy₀.₄O₁.₅ on 4H-SiC", "family": "amorphous insulators on GaN and silicon carbide", "design": {"channel": "4H-SiC", "host": "Y", "guest": "Dy", "share": 0.4, "nitrogen": 0}, "what": "band alignment of amorphous Y₀.₆Dy₀.₄O₁.₅ on 4H-SiC(0001)", "method": "The line-up is the mean of 10 stacks in r²SCAN, and the insulator's edges are the median of 6 vibrating cells in dielectric-dependent PBE0. All were quenched with the learned potential PET-MAD. The channel's edges are HSE06's, with spin–orbit coupling. The code is our DFT code, but for the channel's lattice and spin–orbit shift and the permittivity, which are VASP's. The interfaces are abrupt, with no interlayer. A stack has a gap if r²SCAN gives it over 0.3 eV at its one k-point. The others are averaged in, and the barriers are unsound if they are the majority. The optical permittivity is from r²SCAN in VASP.", "check_against_measurements": {"summary": "Barriers for holes were compared with 18 photoemission values from three groups, mostly of simple oxides on GaN. A change of insulator within one group's values was 0.63 eV off, against 1.03 eV for predicting no change, but among the metal oxides alone it was hardly better than predicting no change. Barriers for electrons failed the same check (1.6 eV off, no better than no change), and oxynitrides, the interface's own dipole and the other properties are unchecked.", "properties": {"barrier for holes": {"bar": "missed, with an error in a change of 0.63 eV, where 0.5 was allowed and predicting no change gives 1.03", "least_change_taken_as_resolved": "0.65 eV"}}, "failed": {"barrier for electrons": "an error in a change of 1.63 eV, against a bar of 0.50 and 1.60 for predicting no change"}}, "known_limit": "Against 12 measured cases on GaN and SiC, ten of this method's conduction edges were within about 0.8 eV, as often high as low. MgO's was about 3 eV too low, and that of an oxide of Al and Ti 1.5 eV too high. So a change in the barrier for electrons between insulators was no better than predicting none. Where our DFT code holds a lanthanide's 4f shell in the core, it uses pslibrary's PAW files with an added f projector. That projector was set by agreement with VASP, so a repeat in VASP isn't wholly independent.", "caveats": ["The learned potential treated Dy as Y. DFT has Dy with its 4f shell in the core, so the edges leave out any 4f levels.", "By our own rule, a cell is partly crystallised if its cations' strongest Bragg peak is over half a perfect crystal's. Glassy ones have 0.15 to 0.4 of it, and some lie between.", "The hybrid's gaps of these glasses can miss those of real films by about 2 eV either way. Silica's is 9.9 eV against a measured 8.9 (Afanas'ev and Stesmans, 2000), and MgO's barriers on GaN are 2.3 eV for holes and 0.1 for electrons, against a measured 1.2 and 2.8 (Supardan and colleagues, 2019)."], "caution": "Some of these results are doubtful; see the notes after them.", "percent_of_stacks_with_a_gap": 100.0, "channel_gap_ev": 3.137, "values": {"electron_barrier_ev": -0.122, "hole_barrier_ev": 2.482, "insulator_gap_ev": 5.497, "density_g_cm3": 6.194, "optical_permittivity": 3.771}, "standard_errors_of_sampling": {"electron_barrier_ev": 0.159, "hole_barrier_ev": 0.159, "insulator_gap_ev": 0.059, "density_g_cm3": 0.031, "optical_permittivity": 0.021}, "partly_crystallised_but_counted_with_the_rest": {"stacks": "5 of 10", "cells_of_the_glass": "1 of 6"}, "definitions": "The barrier for holes is the channel's valence edge less the insulator's, and that for electrons is the insulator's conduction edge less the channel's. By our own rule, the glass's valence edge passes over one filled level for every 20 anions, which in oxides usually puts it 0.2 to 0.7 eV under the highest, and with nitrogen can put it further. Its conduction edge passes over up to as many empty levels that are spread over fewer than ten atoms.", "notes_on_the_results": {"caveats": ["Half or more of this design's stacks partly crystallised, so its mean barriers aren't those of a wholly amorphous insulator."]}, "run_times": ["r²SCAN and HSE06 on the channel's crystal in our DFT code (8 atoms): 8 s on 16 vCPUs (Intel Xeon).", "melt, quench and vibrations of the glass with PET-MAD, 6 runs (100 atoms): 1,323 to 1,391 s each on 4 vCPUs (AMD EPYC, Intel Xeon).", "r²SCAN relaxation of the glass in our DFT code, 6 runs (100 atoms): 88 to 778 s each on 16 vCPUs (AMD EPYC, Intel Xeon).", "levels of the glass in our DFT code, once with HSE06 and twice with dielectric-dependent PBE0, 6 runs (100 atoms): 237 to 447 s each on 16 vCPUs (AMD EPYC, Intel Xeon).", "melt and quench of the insulator on the channel with PET-MAD, 10 runs (275 atoms): 742 to 2,177 s each on 16 vCPUs (AMD EPYC, Intel Xeon).", "r²SCAN relaxation of the stack in our DFT code, 10 runs (371 atoms): 262 to 1,004 s each on 16 vCPUs (AMD EPYC, Intel Xeon)."]}